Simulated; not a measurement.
{"formula": "RbNa2AgBr4", "space_group": "Cmcm", "property": "relaxed structure and formation energy", "method": {"name": "r²SCAN+rVV10", "program": "dft"}, "notes": ["A learned potential took the relaxation's first steps, and DFT finished it. No distortion of lower symmetry was looked for, except any that an order of spins or orbitals brings, so the crystal may be unstable against one.", "The hull is built from a list of measured and predicted phases of these elements, in the same method. Most of those were relaxed by a learned potential and then loosely by DFT, which in a few left the potential's cell as it was.", "In our tests the cohesive energies of 22 transition metals missed by 0.4 eV per atom on average, and a compound carries its elements' errors in proportion.", "A label such as Br1 counts that element's sites, in the structure's order.", "The formation energy is relative to bcc Rb, bcc Na, fcc Ag and solid Br₂.", "Our list of phases has no other structure of this formula, so none was compared.", "r²SCAN+rVV10 puts Cu's and Ag's filled d levels too high, so such a compound's gap is typically 1 to 2 eV too narrow, and can close."], "values": {"formation_energy_eV_per_atom": -1.475, "energy_above_hull_meV_per_atom": 35, "cohesive_energy_eV_per_atom": 3.0, "band_gap_eV": 3.4, "gap_is_direct": true, "least_direct_gap_eV": 3.4, "density_g_per_cm3": 3.93, "volume_Å3_per_atom": 29.53, "magnetic_order": "none", "dimensions_of_bonding": 3, "is_polar": false, "nearest_neighbours_Å": {"Ag–Br": 2.65, "Na–Br": 2.92, "Rb–Br": 3.35}, "neighbours": {"Rb": "8 Br (2 at 3.35, 4 at 3.44 and 2 at 4.14 Å) and 3 Ag (2 at 3.93 and 1 at 4.05 Å) [1 more Br at 4.78 Å]", "Na": "6 Br at 2.92 to 3.13 Å [NaBr₆ octahedron, angles 81 to 98°]", "Ag": "4 Br (2 at 2.65 and 2 at 2.66 Å) [AgBr₄ tetrahedron, angles 104 to 111°]", "Br1": "4 Na at 2.95 Å and 2 Rb at 4.14 Å", "Br2": "2 Ag at 2.66 Å (111° apart), 2 Na at 3.13 Å and 2 Rb at 3.35 Å", "Br3": "1 Ag at 2.65 Å, 3 Na (1 at 2.92 and 2 at 3.07 Å) and 2 Rb at 3.44 Å"}, "shortest_distances_of_other_pairs_Å": {"Na–Ag": 3.66, "Na–Na": 3.95}, "lowest_mixture_of_other_formulas": [{"formula": "NaBr", "space_group": "Fm-3m", "share_of_atoms": 0.5, "formation_energy_eV_per_atom": -1.8, "structure_is_from": "the Materials Project"}, {"formula": "Rb2AgBr3", "space_group": "Pnma", "share_of_atoms": 0.375, "formation_energy_eV_per_atom": -1.481, "structure_is_from": "the Materials Project"}, {"formula": "AgBr", "space_group": "Fm-3m", "share_of_atoms": 0.125, "formation_energy_eV_per_atom": -0.436, "structure_is_from": "the Materials Project"}], "energy_above_that_mixture_meV_per_atom": 35}, "structure": {"cell": {"a": 4.37, "b": 14.642, "c": 14.771}, "sites": [["Rb", "4c", 0, 0.1282, 0.25], ["Na", "8f", 0, 0.3759, 0.0528], ["Ag", "4c", 0, 0.8512, 0.25], ["Br", "4a", 0, 0, 0], ["Br", "4c", 0, 0.4544, 0.25], ["Br", "8f", 0, 0.2599, 0.6083]], "relaxed_in": "r²SCAN+rVV10", "before_relaxation": {"source": "a calculated one from the Alexandria database", "space_group": "Cmcm", "cell": {"a": 4.431, "b": 15.05, "c": 15.325}, "sites": [["Rb", "4c", 0, 0.1283, 0.25], ["Na", "8f", 0, 0.3761, 0.0507], ["Ag", "4c", 0, 0.8499, 0.25], ["Br", "4a", 0, 0, 0], ["Br", "4c", 0, 0.4526, 0.25], ["Br", "8f", 0, 0.2573, 0.6096]]}}, "notes_on_the_results": {"notes": ["Through its 6 Br, Na shares edges with 5 Na and 2 Ag, and corners with 3 Na (Na–Br–Na 137 to 180°) and 1 Ag. Through its 4 Br, Ag shares edges with 4 Na, and corners with 2 Na and 2 Ag (Ag–Br–Ag 111°). That count leaves out Rb.", "No moments survive from a start with parallel spins.", "The band gap is direct, at Γ."], "on_the_method": {"known_error": "On compounds with a large volume per atom in our tests, it missed measured formation enthalpies by 0.06 eV per atom and volumes by 1.7% on average. Its competing phases and elements may have used any of our builds. Put on one zero, their energies agreed within 0.13 meV per atom in nine of ten, but about one magnetic run in fifty ended in another state."}}, "run_times": {"relaxation_and_ground_state": ["The learned potential PET-MAD, first guess at the structure, which DFT may not use (16 atoms): 18 s on 4 vCPUs (AMD EPYC).", "r²SCAN+rVV10 single point (16 atoms, 24 k-points, spin-polarised): 12 s on 4 vCPUs (AMD EPYC).", "r²SCAN+rVV10 single point (16 atoms, 80 k-points): 7 s on 16 vCPUs (Intel Xeon).", "r²SCAN+rVV10 relaxation (16 atoms, 24 k-points, 5 steps): 18 s on 16 vCPUs (Intel Xeon).", "r²SCAN+rVV10 single point with band energies (16 atoms, 24 k-points, bands at 60 k-points): 19 s on 16 vCPUs (Intel Xeon).", "r²SCAN+rVV10 single point with band energies (16 atoms, 24 k-points, bands at 5 k-points): 7 s on 4 vCPUs (AMD EPYC).", "Together these used 14 vCPU-minutes."]}}